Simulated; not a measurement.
{"series": "Responses to fields and strains: Fluorite oxides with 4 Sc on cation sites and 2 anion vacancies, in a cell of 32 formula units, as a (001) film at -2% strain", "what_changes": "the host", "about": "These values are gathered from the members' own records, and the series may have further members that aren't given here. A pair of members is compared in the methods that have both. The methods disagree on it if two put it in opposite orders, each by more than any stated margin, and it's otherwise too close to tell if one is within that margin. Signs are counted likewise. A percentage is null where the mean size is within the margin. Agreement between methods doesn't show that they're right.", "quantities": [{"quantity": "the polar phase's static permittivity normal to the film", "methods_and_checks": ["DFT, for one domain at 0 K, from structures that the learned potential PET-MAD proposed. Each functional has its own relaxations. Against measurements, the static permittivity of stress-free cells in r²SCAN+rVV10 had errors of −31 to +145% (8 values) in HfO2 and its alloys and −11 to +27% (6 values) in ZrO2 and its alloys."], "members": [{"member": "Hf0.5Zr0.5O2", "note": "In every method the polar cell lies 25 to 36% of the way from the pure phase to the tetragonal phase, so its piezoelectric constants can be far from an undistorted one's.", "r²SCAN+rVV10": 37.7, "r²SCAN": 38.8, "PBEsol": 39.4, "LDA": 40.6}, {"member": "HfO2", "r²SCAN+rVV10": 22.6, "r²SCAN": 23.5, "PBEsol": 24.0, "LDA": 22.6}, {"member": "ZrO2", "note": "In every method the polar cell lies 28 to 31% of the way from the pure phase to the tetragonal phase, so its piezoelectric constants can be far from an undistorted one's. The polar phase's ions don't respond linearly to fields of ±1 MV/cm in r²SCAN+rVV10, so its linear values may hold only for much smaller ones.", "r²SCAN+rVV10": 60.3, "r²SCAN": 47.9, "PBEsol": 60.7}], "agreement": {"margin": 0.5, "all methods": {"on_each_member's_sign": {"agree": 3, "disagree": 0}, "on_each_pair's_order": {"agree": 3, "disagree": 0}}, "r²SCAN against r²SCAN+rVV10": {"on_each_member's_sign": {"agree": 3, "disagree": 0}, "on_each_pair's_order": {"agree": 3, "disagree": 0}, "mean_difference": -3.47, "mean_absolute_difference_as_percent_of_the_mean_size": 11.9, "mean_absolute_difference_in_changes_between_members_as_percent_of_their_mean_size": 35.8}, "PBEsol against r²SCAN+rVV10": {"on_each_member's_sign": {"agree": 3, "disagree": 0}, "on_each_pair's_order": {"agree": 3, "disagree": 0}, "mean_difference": 1.17, "mean_absolute_difference_as_percent_of_the_mean_size": 2.9, "mean_absolute_difference_in_changes_between_members_as_percent_of_their_mean_size": 3.4}, "LDA against r²SCAN+rVV10": {"on_each_member's_sign": {"agree": 2, "disagree": 0}, "on_each_pair's_order": {"agree": 1, "disagree": 0}, "mean_difference": 1.45, "mean_absolute_difference_as_percent_of_the_mean_size": 4.8, "mean_absolute_difference_in_changes_between_members_as_percent_of_their_mean_size": 19.2}}}, {"quantity": "the polar phase's e33, in C/m²", "methods_and_checks": ["DFT, for one domain at 0 K, from structures that the learned potential PET-MAD proposed. Each functional has its own relaxations. Signs are for an axis along the polarisation, as counted from the fluorite structure. This quantity wasn't checked against measurements in HfO2 or ZrO2."], "members": [{"member": "Hf0.5Zr0.5O2", "note": "In every method the polar cell lies 25 to 36% of the way from the pure phase to the tetragonal phase, so its piezoelectric constants can be far from an undistorted one's.", "r²SCAN": 1.27, "PBEsol": 0.86, "LDA": 0.76}, {"member": "HfO2", "r²SCAN": -0.45, "PBEsol": -0.5, "LDA": -0.62}, {"member": "ZrO2", "note": "In every method the polar cell lies 28 to 31% of the way from the pure phase to the tetragonal phase, so its piezoelectric constants can be far from an undistorted one's. The polar phase's ions don't respond linearly to fields of ±1 MV/cm in r²SCAN+rVV10, so its linear values may hold only for much smaller ones.", "r²SCAN": 1.6, "PBEsol": 1.98}]}, {"quantity": "the polar phase's d33 with its plane clamped, in pm/V", "methods_and_checks": ["DFT, for one domain at 0 K, from structures that the learned potential PET-MAD proposed. Each functional has its own relaxations. Signs are for an axis along the polarisation, as counted from the fluorite structure. This quantity wasn't checked against measurements in HfO2 or ZrO2."], "members": [{"member": "Hf0.5Zr0.5O2", "note": "In every method the polar cell lies 25 to 36% of the way from the pure phase to the tetragonal phase, so its piezoelectric constants can be far from an undistorted one's.", "r²SCAN": 2.93, "PBEsol": 2.3, "LDA": 1.74}, {"member": "HfO2", "r²SCAN": -1.05, "PBEsol": -1.23, "LDA": -1.45}, {"member": "ZrO2", "note": "In every method the polar cell lies 28 to 31% of the way from the pure phase to the tetragonal phase, so its piezoelectric constants can be far from an undistorted one's. The polar phase's ions don't respond linearly to fields of ±1 MV/cm in r²SCAN+rVV10, so its linear values may hold only for much smaller ones.", "r²SCAN": 3.91, "PBEsol": 6.06}]}, {"quantity": "the tetragonal phase's static permittivity normal to the film, with its fourfold axis along the film's normal", "methods_and_checks": ["DFT, for one domain at 0 K, from structures that the learned potential PET-MAD proposed. Each functional has its own relaxations. Against measurements, the static permittivity of stress-free cells in r²SCAN+rVV10 had errors of −31 to +145% (8 values) in HfO2 and its alloys and −11 to +27% (6 values) in ZrO2 and its alloys."], "members": [{"member": "Hf0.5Zr0.5O2", "note": "In r²SCAN the tetragonal cell has distorted with the cell's own period, and only 67% of the Hf and Zr that could have eight bonds keep them. That can halve its permittivity. The other methods are in a less distorted form.", "r²SCAN+rVV10": 19.7, "r²SCAN": 21.0, "PBEsol": 21.1, "LDA": 21.4}, {"member": "HfO2", "note": "In r²SCAN+rVV10, r²SCAN and PBEsol the tetragonal cell has distorted with the cell's own period, and only 71% of the Hf and Zr that could have eight bonds keep them. That can halve its permittivity.", "r²SCAN+rVV10": 19.8, "r²SCAN": 19.6, "PBEsol": 21.1, "LDA": 21.5}, {"member": "ZrO2", "r²SCAN+rVV10": 20.6, "r²SCAN": 20.6, "PBEsol": 22.2, "LDA": 22.6}], "agreement": {"margin": 0.2, "all methods": {"on_each_member's_sign": {"agree": 3, "disagree": 0}, "on_each_pair's_order": {"agree": 1, "disagree": 1, "too_close_to_tell": 1}}, "r²SCAN against r²SCAN+rVV10": {"on_each_member's_sign": {"agree": 3, "disagree": 0}, "on_each_pair's_order": {"agree": 1, "disagree": 1, "too_close_to_tell": 1}, "mean_difference": 0.367, "mean_absolute_difference_as_percent_of_the_mean_size": 2.5, "mean_absolute_difference_in_changes_between_members_as_percent_of_their_mean_size": 166.7}, "PBEsol against r²SCAN+rVV10": {"on_each_member's_sign": {"agree": 3, "disagree": 0}, "on_each_pair's_order": {"agree": 2, "disagree": 0, "too_close_to_tell": 1}, "mean_difference": 1.43, "mean_absolute_difference_as_percent_of_the_mean_size": 7.2, "mean_absolute_difference_in_changes_between_members_as_percent_of_their_mean_size": 33.3}, "LDA against r²SCAN+rVV10": {"on_each_member's_sign": {"agree": 3, "disagree": 0}, "on_each_pair's_order": {"agree": 2, "disagree": 0, "too_close_to_tell": 1}, "mean_difference": 1.8, "mean_absolute_difference_as_percent_of_the_mean_size": 9.0, "mean_absolute_difference_in_changes_between_members_as_percent_of_their_mean_size": 33.3}}}, {"quantity": "the monoclinic phase's static permittivity normal to the film, with its long axis (when stress-free) along the film's normal and its twofold axis in the film's plane", "methods_and_checks": ["DFT, for one domain at 0 K, from structures that the learned potential PET-MAD proposed. Each functional has its own relaxations. Against measurements, the static permittivity of stress-free cells in r²SCAN+rVV10 had errors of −31 to +145% (8 values) in HfO2 and its alloys and −11 to +27% (6 values) in ZrO2 and its alloys."], "members": [{"member": "Hf0.5Zr0.5O2", "r²SCAN+rVV10": 15.3, "r²SCAN": 15.6, "PBEsol": 15.9, "LDA": 15.1}, {"member": "HfO2", "r²SCAN+rVV10": 14.6, "r²SCAN": 14.9, "PBEsol": 15.3, "LDA": 14.5}, {"member": "ZrO2", "r²SCAN+rVV10": 16.1, "r²SCAN": 16.3, "PBEsol": 16.7, "LDA": 15.8}], "agreement": {"margin": 0.2, "all methods": {"on_each_member's_sign": {"agree": 3, "disagree": 0}, "on_each_pair's_order": {"agree": 3, "disagree": 0}}, "r²SCAN against r²SCAN+rVV10": {"on_each_member's_sign": {"agree": 3, "disagree": 0}, "on_each_pair's_order": {"agree": 3, "disagree": 0}, "mean_difference": 0.267, "mean_absolute_difference_as_percent_of_the_mean_size": 1.7, "mean_absolute_difference_in_changes_between_members_as_percent_of_their_mean_size": 6.7}, "PBEsol against r²SCAN+rVV10": {"on_each_member's_sign": {"agree": 3, "disagree": 0}, "on_each_pair's_order": {"agree": 3, "disagree": 0}, "mean_difference": 0.633, "mean_absolute_difference_as_percent_of_the_mean_size": 4.1, "mean_absolute_difference_in_changes_between_members_as_percent_of_their_mean_size": 6.7}, "LDA against r²SCAN+rVV10": {"on_each_member's_sign": {"agree": 3, "disagree": 0}, "on_each_pair's_order": {"agree": 3, "disagree": 0}, "mean_difference": -0.2, "mean_absolute_difference_as_percent_of_the_mean_size": 1.3, "mean_absolute_difference_in_changes_between_members_as_percent_of_their_mean_size": 13.3}}}]}